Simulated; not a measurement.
{"formula": "RbTl2HgBr5", "space_group": "I4/mcm", "property": "orbital make-up of the electronic states", "method": {"name": "r²SCAN+rVV10, with Löwdin's projections of the states", "program": "our DFT code", "known_error": "In our tests on 61 crystals, our DFT code and VASP agreed within 0.05 eV on a centre and 1 point on a share nine times in ten, but another choice of orbitals often changes a share by 10 to 60% of itself, and typically moves a centre by 0.1 eV, or by 0.3 for an early metal's d and 0.7 for a metal's p."}, "notes": ["Our DFT code projects the states on free atoms' orbitals, made orthogonal by Löwdin's method, and our own script averages over energy, so counts and shares are approximate.", "A shell's centre is the mean energy of the middle 80% of its filled states, over all its element's atoms, and its marks are the means around their 10% and 90% points. Its count includes its share of the bonds, so a formally empty shell has one too.", "Energies are from the valence-band top, and states are counted down to −17 eV. A shell may have gaps between its marks, so its centre is a mean and needn't be a level. Weight in a distant band can pull a mark far out, and the centre too.", "The shares of the highest filled and the lowest empty state are means over any states that are degenerate with them. Those within 0.3 eV can differ, since a flatter band nearby can outweigh that state.", "These states are calculated without spin–orbit coupling, which would split Br 4p, Hg 5d, Rb 4p and Tl 6p.", "The remaining notes are on the crystal's structure and ground state.", "Without spin–orbit coupling, the gap in r²SCAN+rVV10 of a halide of Tl or Pb is typically about 10% too narrow.", "With spin–orbit coupling a gap in r²SCAN+rVV10 is usually too narrow, so it needn't be nearer the real one than the gap without."], "caution": "Some of these results are doubtful; see the notes after them.", "values": {"filled_shells": {"Rb 4p": {"electrons_per_atom": 6.0, "centre_eV": -9.78, "lower_mark_eV": -9.8, "upper_mark_eV": -9.7}, "Tl 6s": {"electrons_per_atom": 1.9, "centre_eV": -3.64, "lower_mark_eV": -5.2, "upper_mark_eV": -0.5}, "Tl 6p": {"electrons_per_atom": 0.9, "centre_eV": null, "lower_mark_eV": null, "upper_mark_eV": -1.0}, "Hg 5d": {"electrons_per_atom": 10.0, "centre_eV": -6.33, "lower_mark_eV": -6.5, "upper_mark_eV": -4.8}, "Br 4p": {"electrons_per_atom": 5.5, "centre_eV": -1.76, "lower_mark_eV": -4.0, "upper_mark_eV": -0.6}}, "shares_within_0.3_eV_of_the_valence_band_top_percent": {"Br 4p": 73, "Tl 6s": 22, "Tl 6p": 3, "the rest": 1}, "shares_within_0.3_eV_of_the_conduction_band_bottom_percent": {"Br 4p": 29, "Tl 6p": 22, "Tl 6s": 1, "the rest": 48}, "shares_of_the_highest_filled_state_percent": {"Br 4p": 71, "Tl 6s": 27, "Tl 6p": 1, "the rest": 1}, "shares_of_the_lowest_empty_state_percent": {"Br 4p": 33, "Tl 6p": 21, "the rest": 46}}, "structure": {"cell": {"a": 8.533, "c": 16.045}, "sites": [["Rb", "4a", 0, 0, 0.25], ["Tl", "8h", 0.1487, 0.6487, 0], ["Hg", "4b", 0, 0.5, 0.25], ["Br", "4c", 0, 0, 0], ["Br", "16l", 0.169, 0.669, 0.3538]], "relaxed_in": "r²SCAN+rVV10", "starting_structure": "a calculated one from the Alexandria database"}, "ground_state": {"method": "r²SCAN+rVV10", "program": "our DFT code", "energy_above_hull_meV_per_atom": 9, "magnetic_order": "none"}, "notes_on_the_results": {"notes": ["Part of Tl 6p lies far down, among the s bands, which pull its lower mark down to −14.3 eV, and can pull its centre too, which comes out at −4.48 eV, so neither is given as a value.", "The highest energy at which Rb 4p holds most of the states is −9.68 eV, and the next band begins 3.15 eV above that.", "The rest of the states lies in shells that aren't named, such as most elements' outer s, or in no orbital, as between the atoms. At the conduction-band bottom it is so large that the named shells are a poor description. Most metals' empty p shells aren't projected on, so their neighbours' counts and shares take in part of that weight."]}, "run_times": {"this_property": ["Our DFT code, r²SCAN+rVV10 single point with density of states (18 atoms, 4×4×4 k-mesh, 8×8×8 k-mesh for the density of states): 61 s on 16 vCPUs (Intel Xeon)."]}}